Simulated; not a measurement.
{"formula": "CaTi(SO4)3", "space_group": "R3c", "property": "surface energy and band edges", "of": {"face": "(1 1 -2 0)", "termination": "2 O (out of 5 O), with O at 0.27 Å, half a plane of O at 0.81 Å, S at 0.98 Å, S at 1.41 Å, 3 O (out of 5 O) at 1.59 Å and O at 1.91 Å beneath it as cut"}, "method": {"name": "r²SCAN on a slab", "program": "dft"}, "notes": ["The cut isn't flat, but goes round some atoms.", "The cut breaks 3.5 Ca–O (2.29 to 2.31 Å) and 3.5 Ti–O (1.94 to 1.98 Å) bonds per nm², for the two new faces together.", "The slab is bare and stoichiometric. A learned potential (PET-OMat) chose its cut and starting positions, from which r²SCAN relaxed it, with its middle held.", "The remaining notes are on the crystal's structure and ground state.", "The gap in r²SCAN is typically 20 to 30% too narrow, by our tests."], "caution": "Some of these results are doubtful; see the notes after them.", "values": {"surface_energy_J_per_m2": null, "ionisation_energy_eV": null, "electron_affinity_eV": null}, "structure": {"cell": {"a": 8.645, "c": 23.01}, "sites": [["Ca", "6a", 0, 0, -0.0001], ["Ti", "6a", 0, 0, 0.2135], ["S", "18b", 0.0842, 0.3671, 0.282], ["O", "18b", 0.0292, 0.207, 0.5674], ["O", "18b", 0.0299, 0.2696, 0.9712], ["O", "18b", 0.1026, 0.21, 0.2629], ["O", "18b", 0.2201, 0.4518, 0.3302]], "relaxed_in": "r²SCAN", "starting_structure": "a calculated one from the Materials Project", "slab": {"atoms": 170, "thickness_A": 21.6, "surface_cell": {"a": 9.15, "b": 12.59, "gamma": 85.5}}}, "ground_state": {"method": "r²SCAN", "program": "dft", "energy_above_hull_meV_per_atom": 0, "magnetic_order": "none"}, "notes_on_the_results": {"notes": ["More than 3.5 Å below the face, neighbouring atoms move 0.7 Å against each other as the slab relaxes, so it may no longer be a piece of this crystal. So its figures are unreliable, and none is given as a value."], "on_the_method": {"known_error": "None applies, since it gives no value."}}, "run_times": {"this_property": ["The learned potential PET-OMat, first guess at the structure, which DFT may not use (34 atoms): 10 s on 4 vCPUs (Intel Xeon).", "The learned potential PET-OMat, screening and relaxations of candidate slabs, 6 runs: from 4.2 min (at most 128 atoms, 1 face) to 17 min (at most 128 atoms, 8 faces) on 16 vCPUs (AMD EPYC), summing to 55 min.", "r²SCAN single point, 19 runs: from 16 s (34 atoms, 42 k-points) to 12 min (170 atoms, 24 k-points, cell with vacuum) on 16 vCPUs (AMD EPYC), summing to 63 min.", "r²SCAN single point, 4 runs (34 atoms, 36 k-points): 22 to 53 s each on 4 vCPUs (AMD EPYC), summing to 2.2 min.", "r²SCAN relaxation in a fixed cell, 2 runs (4 k-points, cell with vacuum): 2.5 min (102 atoms, 14 steps) and 2.6 min (170 atoms, 10 steps) on 16 vCPUs.", "r²SCAN single point with band energies (170 atoms, 6 k-points, bands at 14 k-points, cell with vacuum): 3.9 min on 16 vCPUs (AMD EPYC).", "r²SCAN single point with band energies, 2 runs (34 atoms, bands at 1 k-point): 14 s (16 k-points) and 19 s (25 k-points) on 4 vCPUs (AMD EPYC).", "HSE06 single point (34 atoms, 25 k-points): 34 s on 16 vCPUs (AMD EPYC).", "Together these used 34 vCPU-hours.", "These runs were for 7 cuts of its faces together."]}}